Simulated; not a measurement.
{"formula": "Li5USe5", "space_group": "C2/m", "property": "magnetic ground state among collinear orders", "method": {"name": "r²SCAN", "program": "dft", "known_error": "On compounds of Ce, Yb and the actinides in our tests, it told rightly whether a magnet has a net moment or is an antiferromagnet in 29 of 41, and gave moments to 30 of 43 that have no magnetic order. Its competing phases and elements may have used any of our builds. Put on one zero, their energies agreed within 0.13 meV per atom in nine of ten, but about one magnetic run in fifty ended in another state."}, "notes": ["The moments are spins alone, and a site's is that within a sphere whose radius is about 0.4 of its atom's shortest bond.", "A label such as Se2 counts that element's sites, in the structure's order.", "The values with spin–orbit coupling rest on a further run, with no atom moved and the spins started along c. All the others leave it out. A small change in an actinide's spin doesn't show that the coupling matters little.", "A partly filled 5f shell has several states in r²SCAN, and a calculation can end in one that is up to 0.1 eV per atom above the lowest, with another gap and another ranking of the magnetic orders.", "The moments on uranium are the spins alone, without the orbital moment, which opposes the spin and is usually as large or larger. The real moments on uranium, and their order, may be quite different, or they may vanish.", "r²SCAN puts the filled 5f levels of uranium too high and the empty ones too low, so the real gap may be much wider than r²SCAN's.", "With spin–orbit coupling a gap in r²SCAN is usually too narrow, so it needn't be nearer the real one than the gap without."], "caution": "Some of these results are doubtful; see the notes after them.", "values": {"magnetic_order": "antiferromagnetic", "kind_of_order_is_decided_in_this_method": true, "net_moment_μB_per_formula_unit": 0.0, "site_moments_μB": {"U": [1.32, -1.32], "Se2": [0.04, -0.04], "Se3": [0.06, -0.06]}, "with_spin_orbit": {"sizes_of_spin_moments_μB": {"U": 1.2}}, "without_it_on_the_same_k_points": {"sizes_of_spin_moments_μB": {"U": 1.32}}, "list_of_orders": [{"order": "the ground state's order (spins opposed in all of the U–U pairs at 5.51 Å, half at 6.93 Å and all at 7.73 Å)", "energy_meV_per_magnetic_atom": -11.4}, {"order": "spins opposed in all of the U–U pairs at 5.51 Å, half at 6.93 Å and none at 7.73 Å", "energy_meV_per_magnetic_atom": -8.9}, {"order": "spins opposed in none of the U–U pairs at 5.51 Å, none at 6.93 Å and all at 7.73 Å", "energy_meV_per_magnetic_atom": -3.3}, {"order": "spins opposed in none of the U–U pairs at 5.51 Å, all at 6.93 Å and all at 7.73 Å", "energy_meV_per_magnetic_atom": -2.4}, {"order": "parallel spins", "energy_meV_per_magnetic_atom": 0}]}, "structure": {"cell": {"a": 12.709, "b": 5.507, "c": 7.73, "beta": 109.83}, "sites": [["Li", "2a", 0, 0, 0], ["Li", "4i", 0.3091, 0, 0.633], ["Li", "4i", 0.3089, 0, 0.1812], ["U", "2c", 0, 0, 0.5], ["Se", "2d", 0, 0.5, 0.5], ["Se", "4i", 0.1505, 0, 0.3183], ["Se", "4i", 0.1686, 0, 0.8295]], "relaxed_in": "r²SCAN", "starting_structure": "a calculated one from the Alexandria database"}, "ground_state": {"method": "r²SCAN", "program": "dft", "energy_above_hull_meV_per_atom": 38}, "notes_on_the_results": {"notes": ["By their coarse meshes of k-points, the list's energies can be several meV off.", "Spins are opposed in all of the U–U pairs at 5.51 Å and in half at 6.93 Å. The spins form alternating (1 1 −1) layers, 4.4 Å apart. The pairs that Se bridges at over 140° are U–Se–U at 5.51 Å (180°), all opposed.", "This is the lowest state found from seven collinear starts. The list's distances and energies, per U, are from rougher runs with fewer k-points, on the structure relaxed from parallel spins. With the full k-points, and relaxed only where that promised a gain, this state lies 10.7 meV per U below parallel spins. Relaxing this order promised next to no gain, so its structure is the one to which the parallel start relaxed. The list leaves out further states, from −1.8 up."]}}